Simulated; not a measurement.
{"formula": "Na6OSe2", "space_group": "P-3m1", "property": "relaxed structure and formation energy", "method": {"name": "r²SCAN", "program": "dft", "known_error": "On compounds other than oxides and halides in our tests, it missed measured formation enthalpies by 0.06 eV per atom and volumes by 1.6% on average. Its competing phases and elements may have used any of our builds. Put on one zero, their energies agreed within 0.13 meV per atom in nine of ten, but about one magnetic run in fifty ended in another state."}, "notes": ["A learned potential took the relaxation's first steps, and DFT finished it. No distortion of lower symmetry was looked for, except any that an order of spins or orbitals brings, so the crystal may be unstable against one.", "The hull is built from a list of measured and predicted phases of these elements, in the same method. Most of those were relaxed by a learned potential and then loosely by DFT, which in a few left the potential's cell as it was.", "The formation energy is relative to bcc Na, O₂ molecules and trigonal Se.", "Our list of phases has no other structure of this formula, so none was compared.", "The gap in r²SCAN is typically 20 to 30% too narrow, by our tests."], "values": {"formation_energy_eV_per_atom": -1.249, "energy_above_hull_meV_per_atom": 47, "cohesive_energy_eV_per_atom": 2.84, "band_gap_eV": 2.1, "gap_is_direct": true, "least_direct_gap_eV": 2.1, "density_g_per_cm3": 2.88, "volume_Å3_per_atom": 19.95, "magnetic_order": "none", "dimensions_of_bonding": 3, "is_polar": false, "nearest_neighbours_Å": {"Na–O": 2.25, "Na–Se": 3.01}, "neighbours": {"Na": "1 O at 2.25 Å, 6 Na (2 at 2.93, 2 at 3.17 and 2 at 3.27 Å) and 4 Se (2 at 3.01 and 2 at 3.30 Å)", "O": "6 Na at 2.25 Å [ONa₆ octahedron, angles 81 to 99°]", "Se": "12 Na (6 at 3.01 and 6 at 3.30 Å) [SeNa₁₂ anticuboctahedron]"}, "lowest_mixture_of_other_formulas": [{"formula": "Na2Se", "space_group": "Fm-3m", "share_of_atoms": 0.667, "formation_energy_eV_per_atom": -1.266, "structure_is_from": "the Materials Project"}, {"formula": "Na2O", "space_group": "Fm-3m", "share_of_atoms": 0.333, "formation_energy_eV_per_atom": -1.356, "structure_is_from": "the Materials Project"}], "energy_above_that_mixture_meV_per_atom": 47}, "structure": {"cell": {"a": 6.583, "c": 4.783}, "sites": [["Na", "6i", 0.1728, 0.8272, 0.2268], ["O", "1a", 0, 0, 0], ["Se", "2d", "1/3", "2/3", 0.7262]], "relaxed_in": "r²SCAN", "before_relaxation": {"source": "a calculated one from the Alexandria database", "space_group": "P-3m1", "cell": {"a": 6.674, "c": 4.839}, "sites": [["Na", "6i", 0.1727, 0.8273, 0.2273], ["O", "1a", 0, 0, 0], ["Se", "2d", "1/3", "2/3", 0.7251]]}}, "notes_on_the_results": {"notes": ["Through its 1 O and 4 Se, Na shares faces with 4 Na, edges with 8 Na, and corners with 21 Na (Na–O/Se–Na 105 to 180°).", "The relaxed crystal is itself among the listed phases, one from Alexandria.", "No moments survive from a start with parallel spins.", "The band gap is direct, at Γ."]}, "run_times": {"relaxation_and_ground_state": ["The learned potential PET-MAD, first guess at the structure, which DFT may not use (9 atoms): 11 s on 4 vCPUs (AMD EPYC).", "r²SCAN single point, 2 runs (9 atoms): 9 s (60 k-points, spin-polarised) and 15 s (243 k-points) on 4 vCPUs (Intel Xeon).", "r²SCAN relaxation (9 atoms, 60 k-points, 5 steps): 7 s on 4 vCPUs (Intel Xeon 6975P-C).", "r²SCAN single point with band energies, 2 runs (9 atoms, 60 k-points): 7 s (bands at 3 k-points) and 14 s (bands at 68 k-points) on 4 vCPUs (Intel Xeon).", "Together these used 4.2 vCPU-minutes."]}}